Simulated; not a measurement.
{"formula": "YAlC", "space_group": "Cmcm", "property": "surface energy and work function", "of": {"face": "(0 1 0)", "termination": "Al, with YC at 1.16 Å beneath it as cut"}, "method": {"name": "r²SCAN+rVV10 on a slab", "program": "dft", "known_error": "In our r²SCAN tests, work functions were 0.2 eV too low on average and up to 0.7 (37 faces of 16 crystals), and five elements' mean surface energies within 21% of measurement; compounds' are untested."}, "notes": ["The surface stress is rough: in our test on one face of a metal, it went from 0.8 to 1.9 N/m with the mesh and the thickness.", "Layers, chains or molecules can stay where the learned potential left them, with forces under the limit, so the outer atoms' moves are unsure.", "The cut breaks no bond between nearest neighbours.", "The slab is bare and stoichiometric. A learned potential (PET-OMat) chose its cut and starting positions, from which r²SCAN+rVV10 relaxed it. A reconstruction may have been missed, and no other thickness was tried."], "values": {"surface_energy_J_per_m2": 1.82, "cleavage_energy_meV_per_A2": 227.1, "work_function_eV": 4.67, "tensile_surface_stress_averaged_over_directions_N_per_m": 0.7, "outer_atoms_move_out_from_slab_middle_A": {"Al": -0.03}}, "structure": {"cell": {"a": 3.401, "b": 11.404, "c": 5.036}, "sites": [["Y", "4c", 0, 0.1723, 0.25], ["Al", "4c", 0, 0.4293, 0.25], ["C", "4c", 0, 0.8277, 0.25]], "relaxed_in": "r²SCAN+rVV10", "starting_structure": "a calculated one from the Materials Cloud three-dimensional crystals database, as copied in the data set Massive Atomic Diversity", "slab": {"atoms": 18, "thickness_A": 17.1, "surface_cell": {"a": 3.4, "b": 5.04, "gamma": 90.0}}}, "ground_state": {"method": "r²SCAN+rVV10", "program": "dft", "energy_above_hull_meV_per_atom": 4, "magnetic_order": "none"}, "run_times": {"this_property": ["The learned potential PET-OMat, first guess at the structure, which DFT may not use (6 atoms): 8 s on 4 vCPUs (Intel Xeon).", "The learned potential PET-OMat, screening and relaxations of candidate slabs, 3 runs (at most 112 atoms): from 22 s (1 face) to 2.5 min (14 faces) on 16 vCPUs, summing to 3.7 min.", "r²SCAN+rVV10 relaxation in a fixed cell, 3 runs (cell with vacuum): from 16 s (18 atoms, 121 k-points, 4 steps) to 29 s (24 atoms, 55 k-points, 6 steps) on 16 vCPUs (AMD EPYC), summing to 63 s.", "r²SCAN+rVV10 single point, 6 runs: from 9 s (6 atoms, 3,328 k-points) to 29 s (24 atoms, 112 k-points, cell with vacuum) on 16 vCPUs (AMD EPYC), summing to 2.0 min.", "Together these used 1.8 vCPU-hours.", "These runs were for 3 cuts of its faces together."]}}